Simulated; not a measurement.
{"formula": "Pt3Cu3Ga2", "space_group": "Pmmm", "property": "Bader charges", "method": {"name": "r²SCAN, with Bader's analysis of the density", "program": "our DFT code", "known_error": "In our tests on over 100 crystals, our DFT code's and VASP's mean charges of an element differed by 0.01 e in the median, and by about 0.3 e at most, in perchlorates, where our DFT code's match a calculation with all the electrons."}, "notes": ["Sites are numbered by element in the order of the structure's list, and are given only where an element's atoms differ by 0.05 e or more.", "A Bader charge is not an oxidation state: in a salt it's usually smaller, and in an alloy it also counts how the atoms share the space.", "Our own script averages the atoms' charges, and gives any maximum of the density on a bond between two like atoms of a non-metal or metalloid to those atoms.", "Electrons between the atoms, as in an electride, count as an atom's unless the density has a maximum there.", "The values leave out spin–orbit coupling."], "values": {"mean_charges_e": {"Pt": -0.72, "Cu": 0.23, "Ga": 0.75}, "charges_of_unlike_sites_e": {"Pt1": -0.61, "Pt2": -0.91, "Pt3": -0.66, "Cu1": 0.16, "Cu2": 0.26}, "mean_basin_volumes_Å3": {"Pt": 17.9, "Cu": 11.0, "Ga": 11.0}}, "structure": {"cell": {"a": 3.869, "b": 3.909, "c": 7.19}, "sites": [["Pt", "1a", 0, 0, 0], ["Pt", "1c", 0, 0, 0.5], ["Pt", "1f", 0.5, 0.5, 0], ["Cu", "1h", 0.5, 0.5, 0.5], ["Cu", "2r", 0, 0.5, 0.2559], ["Ga", "2s", 0.5, 0, 0.25]], "relaxed_in": "r²SCAN", "starting_structure": "a calculated one from the Alexandria database"}, "ground_state": {"method": "r²SCAN", "program": "our DFT code", "energy_above_hull_meV_per_atom": 26, "magnetic_order": "none"}, "run_times": {"this_property": ["Our DFT code, r²SCAN single point with Bader charges (8 atoms, 810 k-points): 39 s on 4 vCPUs (AMD EPYC)."]}}